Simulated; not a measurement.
{"formula": "ScTiIrO6", "space_group": "P-31c", "property": "altermagnetism and spin splitting", "method": {"name": "r²SCAN", "program": "dft", "known_error": "Its classing of a given order agreed with a second analysis for all 137 antiferromagnets in our tests, so it is as sure as the calculated order and structure."}, "notes": ["These values belong to the calculated collinear order, which may well not be the real one, and another order would have others.", "The values leave out spin–orbit coupling.", "The remaining notes are on the crystal's structure and ground state.", "The magnetic orders were compared without spin–orbit coupling, which is strong on Ir, and can change which is lowest.", "r²SCAN can choose the wrong magnetic order, or give one to a crystal that really has none."], "caution": "The crystal's structure or ground state is in some doubt; see the notes after the results.", "values": {"is_altermagnet": false, "largest_spin_moment_within_a_sphere_μB": 0.75}, "structure": {"cell": {"a": 5.027, "c": 9.184}, "sites": [["Sc", "2b", 0, 0, 0], ["Ti", "2c", "1/3", "2/3", 0.25], ["Ir", "2d", "2/3", "1/3", 0.25], ["O", "12i", 0.0004, 0.3446, 0.1343]], "relaxed_in": "r²SCAN", "starting_structure": "a calculated one from the Alexandria database"}, "ground_state": {"method": "r²SCAN", "program": "dft", "energy_above_hull_meV_per_atom": 74, "magnetic_order": "antiferromagnetic", "kind_of_order_is_decided_in_this_method": false}, "notes_on_the_results": {"notes": ["In the calculated order, spins are parallel out to 5.03 Å, and opposed in all of the Ir–Ir pairs at 5.43 Å and in all at 7.40 Å. The real crystal's pattern can be another.", "It isn't an altermagnet, since an inversion takes one spin's atoms to the other's, which makes the two spins' bands the same at every k-point. None of the orders that were searched is one.", "The remaining notes are on the crystal's structure and ground state.", "The magnetic order is undecided, since the lowest states are too close to rank with confidence.", "The Ir ions lie on a symmetry axis and, by a rough count from the net moment, may have their d level partly filled, and no run started from a Jahn–Teller distortion that alternates from ion to ion. So r²SCAN could have missed a gap that needs such a distortion, or an order of the orbitals or charges.", "Without a U, the gap in r²SCAN of a compound with moments on an open d shell can be several times too narrow.", "By the formula's charges, its Ir has four 5d electrons, and in an octahedron spin–orbit coupling usually leaves such an ion with no moment (J = 0). So the real crystal may well have no moments on Ir, and no order of them. In our tests K₂OsBr₆ and Ba₂YIrO₆ kept their moments even with the coupling, though both are really non-magnetic (Warzanowski et al., doi:10.1103/PhysRevB.108.125120, 2023; and Hammerath et al., arXiv:1707.06027, 2017)."]}}